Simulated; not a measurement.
{"series": "Loss of X from Ti(NMe2)X3 as a radical, in the gas", "what_changes": "the ligand X", "about": "These values are gathered from the members' own records, and the series may have further members that aren't given here. A pair of members is compared in the methods that have both. The methods disagree on it if two put it in opposite orders, each by more than any stated margin, and it's otherwise too close to tell if one is within that margin. Signs are counted likewise. A percentage is null where the mean size is within the margin. Agreement between methods doesn't show that they're right.", "quantities": [{"quantity": "the reaction's enthalpy at 298 K, in kJ/mol", "methods_and_checks": ["Single points, in Gaussian bases, on PBE0-D3(BJ) structures, with shared vibrational and spin–orbit terms. CCSD(T) is in a triple-zeta basis, with MP2's correction to quadruple zeta. A member may never have been made. The check that follows covers only the members that are marked as within it. On 30 measured transition metals' bond enthalpies (nearly all to F, Cl or methyl, and none of them to Zr or Hf), ωB97M-V is off by a mean of 18 kJ/mol (4.8%), and passes the marks that were set beforehand."], "members": [{"member": "TiCl3(NMe2) (X = Cl)", "note": "It's within the check.", "ωB97M-V": 383.4, "PBE0-D3(BJ)": 396.1, "r²SCAN-D4": 426.4, "ωB97M(2)": 407.8, "CCSD(T)": 405.9}, {"member": "Ti(NH2)3(NMe2) (X = NH2, amido)", "ωB97M-V": 350.3, "PBE0-D3(BJ)": 349.1, "r²SCAN-D4": 360.9, "ωB97M(2)": 367.4, "CCSD(T)": 370.8}, {"member": "Ti(NMe2)(OH)3 (X = OH, hydroxo)", "ωB97M-V": 431.7, "PBE0-D3(BJ)": 432.6, "r²SCAN-D4": 456.1, "ωB97M(2)": 446.6, "CCSD(T)": 449.9}, {"member": "Ti(NMe2)(OMe)3 (X = OMe, methoxo)", "note": "ωB97M-V's reaction energy is 29 kJ/mol below CCSD(T)'s 422 (both electronic), so the main value is unsure.", "ωB97M-V": 379.1, "PBE0-D3(BJ)": 378.3, "r²SCAN-D4": 397.2, "ωB97M(2)": 400.4, "CCSD(T)": 408.2}, {"member": "Ti(NMe2)(OiPr)3 (X = OiPr, isopropoxo)", "note": "ωB97M-V's reaction energy is 31 kJ/mol below CCSD(T)'s 440 (both electronic), so the main value is unsure.", "ωB97M-V": 398.8, "PBE0-D3(BJ)": 396.7, "r²SCAN-D4": 412.9, "ωB97M(2)": 419.2, "CCSD(T)": 429.5}], "agreement": {"margin": 4.0, "all methods": {"on_each_member's_sign": {"agree": 5, "disagree": 0}, "on_each_pair's_order": {"agree": 8, "disagree": 1, "too_close_to_tell": 1}}, "PBE0-D3(BJ) against ωB97M-V": {"on_each_member's_sign": {"agree": 5, "disagree": 0}, "on_each_pair's_order": {"agree": 9, "disagree": 0, "too_close_to_tell": 1}, "mean_difference": 1.9, "mean_absolute_difference_as_percent_of_the_mean_size": 0.9, "mean_absolute_difference_in_changes_between_members_as_percent_of_their_mean_size": 17.4}, "r²SCAN-D4 against ωB97M-V": {"on_each_member's_sign": {"agree": 5, "disagree": 0}, "on_each_pair's_order": {"agree": 9, "disagree": 1}, "mean_difference": 22.0, "mean_absolute_difference_as_percent_of_the_mean_size": 5.7, "mean_absolute_difference_in_changes_between_members_as_percent_of_their_mean_size": 41.2}, "ωB97M(2) against ωB97M-V": {"on_each_member's_sign": {"agree": 5, "disagree": 0}, "on_each_pair's_order": {"agree": 10, "disagree": 0}, "mean_difference": 19.6, "mean_absolute_difference_as_percent_of_the_mean_size": 5.0, "mean_absolute_difference_in_changes_between_members_as_percent_of_their_mean_size": 12.7}, "CCSD(T) against ωB97M-V": {"on_each_member's_sign": {"agree": 5, "disagree": 0}, "on_each_pair's_order": {"agree": 9, "disagree": 0, "too_close_to_tell": 1}, "mean_difference": 24.2, "mean_absolute_difference_as_percent_of_the_mean_size": 6.2, "mean_absolute_difference_in_changes_between_members_as_percent_of_their_mean_size": 18.4}}}, {"quantity": "the length of the bond that breaks, in Å", "methods_and_checks": ["Relaxed in PBE0-D3(BJ), in the DFT code. On 33 measured gas-phase bond lengths, PBE0-D3(BJ) is off by a mean of 0.009 Å (0.5%), and passes the marks that were set beforehand."], "members": [{"member": "TiCl3(NMe2) (X = Cl)", "PBE0-D3(BJ)": 2.204}, {"member": "Ti(NH2)3(NMe2) (X = NH2, amido)", "PBE0-D3(BJ)": 1.906}, {"member": "Ti(NMe2)(OH)3 (X = OH, hydroxo)", "PBE0-D3(BJ)": 1.816}, {"member": "Ti(NMe2)(OMe)3 (X = OMe, methoxo)", "PBE0-D3(BJ)": 1.799}, {"member": "Ti(NMe2)(OiPr)3 (X = OiPr, isopropoxo)", "PBE0-D3(BJ)": 1.801}]}]}